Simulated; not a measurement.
{"formula": "LaBeThN3", "space_group": "P2_1/m", "property": "electric field gradients and quadrupole couplings", "method": {"name": "r²SCAN", "program": "dft", "known_error": "In our tests on 74 crystals, 83 quadrupole couplings of various elements lay typically 10% from the measured ones, and within 25% four times in five, though small ones can be far off."}, "notes": ["The gradients are for atoms at rest. Vzz is the tensor's principal value of largest size. A coupling is the size of eQVzz/h, for the isotope's tabulated quadrupole moment Q (Stone, IAEA, INDC(NDS)-0833, 2021). A site's number counts its element's sites in the structure's order.", "Spin–orbit coupling is left out, which can move the gradients at and beside Th. In our tests it moved some heavy elements' by next to nothing, and Bi's in Bi₂Se₃ by over half.", "We haven't compared a gradient at Th with measurement, so the known error doesn't cover it."], "caution": "Some of these results are doubtful; see the notes after them.", "structure": {"cell": {"a": 6.991, "b": 3.498, "c": 7.54, "beta": 98.84}, "sites": [["La", "2e", 0.2106, 0.25, 0.1655], ["Be", "2e", 0.6009, 0.25, 0.0679], ["Th", "2e", 0.1969, 0.25, 0.6501], ["N", "2e", 0.4972, 0.25, 0.8544], ["N", "2e", 0.8448, 0.25, 0.127], ["N", "2e", 0.8492, 0.25, 0.586]], "relaxed_in": "r²SCAN", "starting_structure": "a calculated one from the Alexandria database"}, "values": {"sites": {"La": {"Vzz_1e21_V_per_m2": -9.71, "asymmetry": 0.43, "isotope": "139La", "quadrupole_coupling_size_MHz": 48.4, "highest_NQR_line_MHz": 10.2}, "Be": {"Vzz_1e21_V_per_m2": -0.69, "asymmetry": 0.16, "isotope": "9Be", "quadrupole_coupling_size_MHz": 0.876, "highest_NQR_line_MHz": 0.44}, "Th": {"Vzz_1e21_V_per_m2": -61.5, "asymmetry": 0.59, "isotope": "229Th", "quadrupole_coupling_size_MHz": 4624, "highest_NQR_line_MHz": 1310}, "N1": {"Vzz_1e21_V_per_m2": 3.03, "asymmetry": 0.99, "isotope": "14N", "quadrupole_coupling_size_MHz": 1.5, "highest_NQR_line_MHz": 1.49}, "N2": {"Vzz_1e21_V_per_m2": 0.93, "asymmetry": 0.11, "Vzz_axis": "at 77° to its shortest bond (to Be)", "isotope": "14N", "quadrupole_coupling_size_MHz": 0.459, "highest_NQR_line_MHz": 0.357}, "N3": {"Vzz_1e21_V_per_m2": -0.62, "asymmetry": 0.96, "Vzz_axis": "along b", "isotope": "14N", "quadrupole_coupling_size_MHz": 0.305, "highest_NQR_line_MHz": 0.302}}}, "ground_state": {"method": "r²SCAN", "program": "dft", "energy_above_hull_meV_per_atom": 47, "magnetic_order": "none"}, "notes_on_the_results": {"notes": ["By Löwdin's projections, N1's p orbital along the axis of Vzz holds 1.33 electrons, and the two across it 1.44 each on average; N2's p orbital along the axis of Vzz holds 1.37 electrons, and the two across it 1.40 each on average; N3's p orbital along the axis of Vzz holds 1.38 electrons, and the two across it 1.37 each on average. These counts move charge from anions to cations, so they compare only between sites with like neighbours, and to about 0.03 electron. In our tests an imbalance of under 0.2 electron followed the gradient poorly.", "Where the asymmetry is near 1, Vzz's sign and axis say little.", "The remaining notes are on the crystal's structure and ground state.", "At its size, the gap in r²SCAN is typically 20 to 40% too narrow, by our tests, and can be under half the real one."]}, "run_times": {"this_property": ["r²SCAN single point with electric field gradients (12 atoms, 210 k-points): 26 s on 4 vCPUs (Intel Xeon).", "r²SCAN single point (12 atoms, 210 k-points): 36 s on 4 vCPUs (Intel Xeon).", "Together these used 4.1 vCPU-minutes."]}}